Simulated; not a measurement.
{"about": "The threshold displacement energy is the least kinetic energy that one atom of a crystal has to be given for a defect to be left behind. It decides which ions and electrons damage the crystal in plasma etching, ion implantation and electron microscopy, and it depends strongly on the direction of the kick. This record gathers one atom's thresholds in all the directions that were calculated, each of which has a record of its own. Simulators of implantation and radiation damage take the mean over directions. The damage may be among any of the crystal's elements, and not only the struck one.", "case": "S, bonded to 3 Mo, in MoS2 (2H structure)", "method": "Born–Oppenheimer molecular dynamics in r²SCAN, in VASP (plane waves to 300 eV, the PAW files Mo_pv, S, the Γ point alone, no spin, and Gaussian smearing of 0.1 eV), in a cell of 150 atoms at the lattice constants of r²SCAN+rVV10. One atom of the relaxed crystal is given the kick, and our own velocity Verlet integrator moves the atoms on VASP's forces. Friction on the half of the atoms that lie farthest from the kick stands in for the rest of the crystal. A trajectory ends once every atom is back on a site of its own element, though not necessarily its first one, or once the damage has stopped changing. What is left is then relaxed, and counts as damage if an atom is still out of place and the cell lies over 0.5 eV above the perfect one. The kick is raised in strides of 20%, or more while no atom gets far, and the first stride that leaves damage is halved. Where an atom first went over 1.8 bonds and came back, at under two thirds of the threshold, the kicks 9.5% on either side are tried too. This is the bulk crystal, in which the next layer stops an atom that would leave a monolayer.", "limits": "The nuclei are classical and start at rest, with no thermal or zero-point motion, which would blur the threshold. The electrons stay in their lowest state without spin, so excited states and doping play no part. The cell as a whole is neutral, though a vacancy and an interstitial in it can take opposite charges. Damage counts as lasting if it's still there at the end, however small the barrier to its healing, so much of it may not survive at room temperature. A stronger kick doesn't always leave more damage, and a narrow window of damage can be missed between the kicks that were tried, or below them.", "tests_of_the_method": "The cell's size, the friction and the rules for ending a trajectory were tested without DFT, on 180 thresholds in eight classical models of Si, diamond, SiC, GaN, CdTe, quartz and MgO, against longer runs in cells of about 4,000 atoms with no friction, and with the damage relaxed in both. Of the thresholds for any damage, 60% were the same and 86% within 20%, but 8% differed by over a factor of 1.5, and those for a vacancy and an interstitial did about as well. In the same models a search in steps of 9.5% found a lower window of damage in a tenth of the cases, a median 30% lower. The PAW files' errors at short range are from two free atoms' energy in r²SCAN, in VASP at 400 eV, less that with all electrons, in PySCF. Of 24 relaxed vacancy–interstitial pairs that were drawn at random (in Al2O3, AlN, GaAs, Ge, MgO, Si3N4, SiC, SiGe, SiO2), and run for 0.5 ps at about 250 K, 24 lasted. ", "lab_check": "In crystals of this sort these thresholds haven't been checked against measurements. In oxides, the same method's least thresholds for O came out 60% and 72% under two measured ones.", "crystal_in_r²SCAN": {"name": "MoS2 (2H structure)", "axes_in_which_directions_are_indexed_Å": {"a": [3.173, 0.0, 0.0], "b": [-1.587, 2.748, 0.0], "c": [0.0, 0.0, 12.435]}, "volume_per_atom_Å³": 18.07, "masses_Da": {"Mo": 95.95, "S": 32.06}, "shortest_distance_between_the_supercell's_images_Å": 15.0, "the_struck_atom's_bonds_Å": {"Mo": [2.4, 2.4, 2.4]}, "note": "The cell, and so its axes and volume, are r²SCAN+rVV10's.", "the_struck_atom's_Bader_charge": -0.61, "mean_Bader_charges": {"Mo": 1.22, "S": -0.61}}, "threshold_in_r²SCAN_for_any_lasting_damage": {"least_found": {"eV": 7.93, "direction": "about 3° off [0 0 0 −1], 128° from pointing at a bonded neighbour"}, "mean_over_random_directions": {"eV": 23.5, "standard_error_eV": 5.5, "standard_error_as_percent": 23, "directions": 6}}, "threshold_in_r²SCAN_for_a_vacancy_and_an_interstitial": {"least_found": {"eV": 7.93, "direction": "about 3° off [0 0 0 −1], 128° from pointing at a bonded neighbour"}, "mean_over_random_directions": {"eV": 23.5, "standard_error_eV": 5.5, "standard_error_as_percent": 23, "directions": 6}}, "by_direction_in_r²SCAN": [{"direction": "about 3° off [0 0 0 1], 47° from pointing at a bonded neighbour", "unit_vector": [0.036, -0.038, 0.999], "for_any_lasting_damage_eV": 31.1, "for_a_vacancy_and_an_interstitial_eV": 31.1}, {"direction": "about 3° off [0 0 0 −1], 128° from pointing at a bonded neighbour", "unit_vector": [0.052, 0.006, -0.999], "for_any_lasting_damage_eV": 7.93, "for_a_vacancy_and_an_interstitial_eV": 7.93}, {"direction": "about 3° off [1 1 −2 0], 47° from pointing at a bonded neighbour", "unit_vector": [0.454, 0.891, -0.003], "for_any_lasting_damage_eV": 21.6, "for_a_vacancy_and_an_interstitial_eV": 21.6, "note": "This direction was run again in a slightly larger cell of another shape. The first, which other directions use, repeats along the kick after only five S atoms, and in WSe2 a chain of replacements moved all five."}, {"direction": "about 3° off [1 0 −1 0], 65° from pointing at a bonded neighbour", "unit_vector": [0.849, 0.526, 0.042], "for_any_lasting_damage_eV": 15.0, "for_a_vacancy_and_an_interstitial_eV": 15.0}, {"direction": "about 3° off the line of one of its bonds, towards that neighbour, 3° from pointing at a bonded neighbour", "unit_vector": [-0.626, -0.371, 0.686], "for_any_lasting_damage_eV": 23.7, "for_a_vacancy_and_an_interstitial_eV": 23.7}, {"direction": "about 3° off the line of one of its bonds, away from that neighbour, 98° from pointing at a bonded neighbour", "unit_vector": [0.649, 0.342, -0.68], "for_any_lasting_damage_eV": 8.69, "for_a_vacancy_and_an_interstitial_eV": 8.69}, {"direction": "random direction 1, along [−1 0.24 0.76 0.03], 38° from pointing at a bonded neighbour", "unit_vector": [-0.954, -0.29, 0.071], "for_any_lasting_damage_eV": 18.0, "for_a_vacancy_and_an_interstitial_eV": 18.0}, {"direction": "random direction 2, along [−0.18 −0.82 1 0.12], 50° from pointing at a bonded neighbour", "unit_vector": [-0.158, -0.948, 0.276], "for_any_lasting_damage_eV": 23.7, "for_a_vacancy_and_an_interstitial_eV": 23.7}, {"direction": "random direction 3, along [0.7 0.3 −1 0.48], 31° from pointing at a bonded neighbour", "unit_vector": [0.431, 0.462, 0.775], "for_any_lasting_damage_eV": 49.1, "for_a_vacancy_and_an_interstitial_eV": 49.1}, {"direction": "random direction 4, along [−0.11 −0.89 1 −0.55], 104° from pointing at a bonded neighbour", "unit_vector": [-0.058, -0.601, -0.797], "for_any_lasting_damage_eV": 13.7, "for_a_vacancy_and_an_interstitial_eV": 13.7}, {"direction": "random direction 5, along [−1 0.04 0.96 0.42], 4° from pointing at a bonded neighbour", "unit_vector": [-0.638, -0.338, 0.692], "for_any_lasting_damage_eV": 23.7, "for_a_vacancy_and_an_interstitial_eV": 23.7}, {"direction": "random direction 6, along [0.8 −1 0.2 −0.14], 60° from pointing at a bonded neighbour", "unit_vector": [0.72, -0.617, -0.317], "for_any_lasting_damage_eV": 12.5, "for_a_vacancy_and_an_interstitial_eV": 12.5}], "structures": {"about": "Lengths are in Å, positions are Cartesian, and atoms are counted from 0.", "primitive_cell": {"symbols": ["Mo", "Mo", "S", "S", "S", "S"], "cell": [[3.1732, 0.0, 0.0], [-1.5866, 2.7481, 0.0], [0.0, 0.0, 12.4355]], "positions": [[0.0, 1.832, 3.1089], [1.5866, 0.916, 9.3266], [0.0, 1.832, 7.7709], [1.5866, 0.916, 4.6646], [1.5866, 0.916, 1.5531], [0.0, 1.832, 10.8823]]}, "struck_atom_of_the_primitive_cell": 2, "supercell_in_primitive_vectors": [[3, 2, -1], [2, 3, 1], [5, 0, 0]], "struck_atom_of_the_supercell": {"number": 2, "starts_at": [0.0, 1.832, 7.773]}}, "run_times": ["a leg of a r²SCAN trajectory in VASP, 153 runs (150 to 168 atoms): 211 to 7,256 s each on 32 vCPUs (AMD EPYC, Intel Xeon).", "r²SCAN relaxation after a trajectory, in VASP, 20 runs (150 to 168 atoms): 357 to 5,475 s each on 32 vCPUs (AMD EPYC, Intel Xeon)."]}